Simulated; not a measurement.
{"formula": "C4H14N2O11S2U", "space_group": "C2/c", "property": "refractive index and optical absorption", "method": {"name": "r²SCAN+rVV10 by independent particles, moved to HSE06's gap, without excitons, local fields, phonons or spin–orbit coupling", "program": "dft", "known_error": "In our tests on 54 crystals with direct gaps over 1.2 eV, it missed the refractive index measured below the gap by 3% on average, while Abbe numbers were about a quarter too high, and absorption near the edge was often only half the measured."}, "notes": ["The onsets share the error of HSE06's gap.", "The remaining notes are on the crystal's structure and ground state.", "The gap in r²SCAN+rVV10 is typically 20 to 30% too narrow, by our tests.", "With spin–orbit coupling a gap in r²SCAN+rVV10 is usually too narrow, so it needn't be nearer the real one than the gap without."], "caution": "Some of these results are doubtful; see the notes after them.", "structure": {"cell": {"a": 14.643, "b": 7.604, "c": 11.677, "beta": 105.85}, "sites": [["N", "8f", 0.2271, 0.0772, 0.0337], ["H", "8f", 0.026, 0.012, 0.6965], ["H", "8f", 0.12, 0.1962, 0.8996], ["H", "8f", 0.1777, 0.0063, 0.555], ["H", "8f", 0.1737, 0.2845, 0.1133], ["H", "8f", 0.184, 0.0268, 0.85], ["H", "8f", 0.2118, 0.4945, 0.9589], ["H", "8f", 0.2277, 0.3261, 0.7908], ["U", "4e", 0, 0.3801, 0.25], ["C", "8f", 0.1901, 0.1399, 0.9086], ["C", "8f", 0.243, 0.2264, 0.1199], ["O", "4e", 0, 0.06, 0.25], ["O", "8f", 0.0003, 0.2728, 0.4384], ["O", "8f", 0.0073, 0.3677, 0.6354], ["O", "8f", 0.0904, 0.1063, 0.6082], ["O", "8f", 0.1268, 0.3801, 0.2953], ["O", "8f", 0.149, 0.3897, 0.5647], ["S", "8f", 0.0651, 0.286, 0.562]], "relaxed_in": "r²SCAN+rVV10", "starting_structure": "a measured one from the Crystallography Open Database"}, "values": {"refractive_index_at_long_wavelengths": 1.65, "electronic_permittivity": 2.73, "refractive_index_at_589_nm": 1.67, "refractive_index_at_589_nm_by_polarisation": {"along b": 1.64, "at 29° from c": 1.68, "at 13° from a": 1.69}, "birefringence_at_long_wavelengths": 0.061, "birefringence_at_589_nm": 0.058, "abbe_number": 42, "onset_of_direct_absorption_at_1_per_μm_eV": 4.34, "onset_above_band_gap_eV": 0.03, "onset_of_direct_absorption_at_10_per_μm_eV": 4.51, "direct_absorption_at_589_nm_per_μm": 0, "efficiency_of_an_ideal_solar_cell_0.5_μm_thick_by_direct_absorption_percent": 0.0}, "ground_state": {"method": "r²SCAN+rVV10", "program": "dft", "energy_above_hull_meV_per_atom": 96, "magnetic_order": "none"}, "notes_on_the_results": {"notes": ["Every transition is moved up by 1.75 eV, which makes the least direct gap 4.31 eV, as in HSE06. That is also its band gap.", "The transition across r²SCAN+rVV10's least direct gap, at Γ, is forbidden or nearly so: its Kane energy 2|p|²/m is under 0.01 eV. No transition at that point up to 3.0 eV higher has a mean Kane energy of 1 eV.", "Some polarisation reaches 1 per μm at 4.33 eV, and at 4.57 eV all of them do, a spread of 0.24 eV. The first polarisation lies at 7° from c and the last nearly perpendicular to the bc plane, 86° apart.", "Up to 11 eV, the mean ε₂, smoothed by 0.1 eV, has peaks of 1.3 at 4.7 eV, 0.48 at 6.4 eV and 1.0 at 8.6 eV.", "Local fields would lower the index and the absorption most for light polarised perpendicular to its chains. With an empty 5f shell, the real absorption can begin far under HSE06's gap. UO₃'s begins about 1 eV under it (Wei et al., Chem. Sci. 16, 6744, 2025), and uranyl salts absorb from 2.5 eV (Skrodzki et al., Sci. Rep. 8, 11629, 2018), though our HSE06 gives UO₂F₂ a gap of 5.0 eV. If p, d or f levels of uranium form a band edge, spin–orbit coupling mixes them, which can brighten a weak or forbidden transition, though not one that parity forbids, and can shrink the spread between polarisations. r²SCAN+rVV10 misplaces the f levels of uranium, so the transitions from or to them are unreliable.", "Spin–orbit coupling, which is left out, narrows the least direct gap by 0.25 eV, and may move the onsets by as much.", "A uranyl group also absorbs light from about 2.5 eV (Skrodzki et al., 2018, Sci. Rep. 8, 11629), by an excitation within the group, which a band gap leaves out.", "The remaining notes are on the crystal's structure and ground state.", "The ground state's band edges weren't searched for again with spin–orbit coupling, so its gap with that may be too wide."]}, "run_times": {"this_property": ["HSE06 single point with band energies (68 atoms, 18 k-points, bands at 5 k-points): 4.7 min on 32 vCPUs (AMD EPYC).", "r²SCAN+rVV10 single point with independent-particle optics (68 atoms, 30 k-points, 313 bands, k·p interpolation between the k-points): 57 s on 16 vCPUs (AMD EPYC).", "r²SCAN+rVV10 single point with independent-particle optics (68 atoms, 30 k-points, 1 k-point for the optics, 117 empty bands): 42 s on 16 vCPUs (AMD EPYC).", "Together these used 2.9 vCPU-hours."]}}